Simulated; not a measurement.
{"formula": "SrNiF5", "space_group": "P2_1/c", "property": "magnetic ordering temperature, exchange couplings and magnons", "method": {"name": "r²SCAN+U (U = 2.4 eV on Ni) fit to collinear orders' energies, with a classical Monte Carlo", "program": "The DFT code and UppASD 6.0.2", "known_error": "On oxides and fluorides with a U it was mostly too low, and came within a quarter of the measured ordering temperature for 7 of 9 in our first test but only 1 of 11 in a second, where it gave 0.1 to 2 times the measured one, and it was far too high for a ferromagnetic iodide."}, "notes": ["The couplings are from the energies of collinear orders, with the relaxed crystal held. 25 runs were made, in cells of up to 56 atoms. The k-meshes have 16 to 36 points.", "The magnons are from linear spin-wave theory without anisotropy.", "The Curie–Weiss temperature is much rougher than an ordering temperature, and can have the wrong sign where couplings compete.", "A coupling's neighbours are the number of such pairs that an atom of its first site has, on average.", "With the same couplings, quantum spins S would have mean-field and Curie–Weiss temperatures (S + 1)/S times as large as these classical ones.", "With a U the couplings and magnons may still be too strong. Classical spins order too low, which can hide that in the temperature.", "The remaining notes are on the crystal's structure and ground state.", "In our tests on five chlorides and bromides, the gap in r²SCAN with a U was up to 1.5 eV too narrow. We have tested no fluoride, whose gap may be several eV too narrow.", "r²SCAN+U can choose the wrong magnetic order, or give one to a crystal that really has none."], "caution": "Some of these results are doubtful; see the notes after them.", "values": {"neel_temperature_K": null, "mean_field_temperature_K": 171, "curie_weiss_temperature_K": -177, "model_keeps_the_order": true, "magnon_bandwidth_meV": 88, "fastest_magnon_speed_km_per_s": 55, "slowest_magnon_speed_km_per_s": 0.64, "mean_spins_with_what_they_induce_μB": {"Ni": 1.0}, "chief_couplings": [{"pair": "Ni–Ni", "distance_Å": 4.15, "neighbours": 2, "spins": "opposed", "J_meV": -22.4}, {"pair": "Ni–Ni", "distance_Å": 4.93, "neighbours": 1, "spins": "opposed", "J_meV": -0.08}, {"pair": "Ni–Ni", "distance_Å": 5.05, "neighbours": 2, "spins": "parallel", "J_meV": -0.04}, {"pair": "Ni–Ni", "distance_Å": 5.05, "neighbours": 1, "spins": "opposed", "J_meV": -0.01}, {"pair": "Ni–Ni", "distance_Å": 5.34, "neighbours": 2, "spins": "parallel", "J_meV": -0.02}, {"pair": "Ni–Ni", "distance_Å": 5.41, "neighbours": 2, "spins": "opposed", "J_meV": -0.02}, {"pair": "Ni–Ni", "distance_Å": 5.52, "neighbours": 1, "spins": "opposed", "J_meV": -0.04}, {"pair": "Ni–Ni", "distance_Å": 5.62, "neighbours": 1, "spins": "opposed", "J_meV": -0.02}, {"pair": "Ni–Ni", "distance_Å": 8.31, "neighbours": 2, "spins": "parallel", "J_meV": -0.28}]}, "structure": {"cell": {"a": 5.343, "b": 8.658, "c": 8.306, "beta": 111.93}, "sites": [["Sr", "4e", 0.0428, -0.0196, 0.2671], ["Ni", "4e", 0.3536, 0.2461, 0.5855], ["F", "4e", 0.007, 0.1816, 0.4965], ["F", "4e", 0.2488, 0.0552, 0.0457], ["F", "4e", 0.2944, 0.7071, 0.3326], ["F", "4e", 0.3034, 0.2397, 0.321], ["F", "4e", 0.5643, 0.5467, 0.873]], "relaxed_in": "r²SCAN+U (U = 2.4 eV on Ni)", "starting_structure": "a guess, made by putting other elements into a known structure and scaling its cell"}, "ground_state": {"method": "r²SCAN+U", "program": "dft", "energy_above_hull_meV_per_atom": 15, "magnetic_order": "antiferromagnetic"}, "notes_on_the_results": {"notes": ["They are fitted to E = −Σ J e·e over pairs of unit vectors, so a positive J favours parallel spins. There are 15 couplings, out to 8.3 Å, which take in those of longer bonds. Of the couplings, 6 are too small to tell from none, and taken as none. The fit has no separate term for 2 bonds within that reach, the shortest at 7.73 Å, so their couplings are either missing or taken in by others. The fit misses the energies by 0.00 meV per spin, where those energies span 45 meV per spin.", "All of one atom's couplings add up to: Ni +44.2 meV. In such a sum each counts as positive where it favours this order. In the model, parallel spins lie 45 meV per spin above this order, with the structure held.", "In the model this order is stable against every small turn, so no spiral, canting or other order lies lower.", "In a classical Monte Carlo (UppASD) it orders at 8.7 K, against 171 K in mean field. Its couplings of over a twentieth of the strongest join the spins only into chains. The Monte Carlo's figure then rests on what little holds the order together, and on the shape of the sample that was simulated, so it isn't given as a value. Whether and where the real crystal orders would also depend on quantum fluctuations and on the anisotropy, which is left out.", "The remaining notes are on the crystal's structure and ground state.", "The crystal's relaxation moved far from the starting structure.", "The crystal lies 15 meV per atom above another structure of this formula, one built by analogy with a form of BaMnF₅, in space group P2_12_12_1."]}, "run_times": {"this_property": ["r²SCAN+U single point, 25 runs (spin-polarised): from 12 s (28 atoms, 36 k-points) to 45 s (56 atoms, 20 k-points) on 16 vCPUs, summing to 8.5 min.", "UppASD, classical Heisenberg Monte Carlo temperature scan with the model's ground state and spin waves (4 spins and 28 couplings per cell, supercells of some thousands of spins): 24 s on 16 vCPUs (AMD EPYC).", "Together these used 2.4 vCPU-hours."]}}